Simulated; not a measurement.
{"formula": "Sc2Ni3PtGa2", "space_group": "P3m1", "property": "optical response and colour of a metal", "method": {"name": "r²SCAN", "program": "dft", "known_error": "In our tests on 21 metals, its reflectance near 633 nm missed the measured one by 4 percentage points in the median, but by 19 to 28 in copper, TiN and AuAl₂, and in an earlier test by 38 in VN."}, "notes": ["The spectrum is that of independent particles, without local fields or spin–orbit coupling. The free electrons' damping isn't calculated, but taken as 0.1 eV. The transitions between bands are smeared by 0.1 eV, and their lifetimes, which would smooth peaks and dips, are left out.", "A reflectance is a flat surface's at normal incidence, and the colour is that of its mirror reflection in daylight. They and ε are means over polarisations. The film is free-standing and has that mean ε, and the sunlight is AM1.5G. The sphere is far smaller than the wavelength, and a value for a range is a mean over photon energy.", "The lowest plasmon is taken as the first energy at which ε₁ rises through zero with an ε₂ under 2, or under 5 if that zero is sharp. The strongest peak of energy loss can lie far higher. Over 8 eV ε₁ often grazes zero, so the plasmon can be many eV wide, and another zero could have counted. Its energy hasn't been tested against measurement."], "values": {"unscreened_plasma_energy_of_free_electrons_eV": 4.52, "least_unscreened_plasma_energy_over_polarisations_eV": 3.49, "polarisation_of_plasmon_and_onset": "across c", "lowest_plasmon_eV": 14.08, "interband_onset_eV": null, "reflectance_percent": {"450 nm": 47, "550 nm": 50, "633 nm": 56, "650 nm": 58}, "permittivity_at_633_nm": {"ε1": -4.3, "ε2": 15}, "interband_ε2": {"0.5 eV": 85, "0.75 eV": 36, "1 eV": 22, "1.25 eV": 22, "1.5 eV": 22, "2 eV": 14, "3 eV": 12, "5 eV": 7.5}, "plasmonic_quality_−ε1/ε2_at_633_nm": 0.29, "colour_CIELAB": {"L*": 76, "a*": 5, "b*": 5, "C*": 7}, "sunlight_absorbed_by_an_opaque_piece_percent": 41, "daylight_through_a_10_nm_film_percent": 34, "width_of_hyperbolic_range_eV": 0.0, "absorption_of_a_small_sphere_in_water_um2_per_um3": {"400 to 700 nm": 19, "700 to 1350 nm": 5.7}, "mean_interband_ε2_from_800_to_2500_nm": 32}, "structure": {"cell": {"a": 4.108, "c": 8.203}, "sites": [["Sc", "1a", 0, 0, 0], ["Sc", "1b", "1/3", "2/3", 0.4848], ["Ni", "1a", 0, 0, 0.3223], ["Ni", "1a", 0, 0, 0.6497], ["Ni", "1b", "1/3", "2/3", 0.1675], ["Pt", "1b", "1/3", "2/3", 0.8329], ["Ga", "1c", "2/3", "1/3", 0.2466], ["Ga", "1c", "2/3", "1/3", 0.7223]], "relaxed_in": "r²SCAN", "starting_structure": "a calculated one from the Open Quantum Materials Database"}, "ground_state": {"method": "r²SCAN", "program": "dft", "energy_above_hull_meV_per_atom": 47, "magnetic_order": "none"}, "notes_on_the_results": {"notes": ["The free electrons' plasma energy is 4.52 eV (5.0 across c and 3.5 along c). The plasmon is given for light polarised across c, where the crystal conducts best. That polarisation's ε₁ first rises through zero at 2.48 eV, but with an ε₂ of 10 that is too damped to count as a plasmon. The lowest zero that is sharp, or has little loss, is the plasmon at 14.08 eV. By axis, the lowest plasmons are: none under 8 eV (a zero at 2.48 eV is too damped) across c and 6.71 eV (a zero at 1.07 eV is too damped) along c.", "Up to 8 eV, the mean ε₂ of the transitions between bands has a local peak of 5.5 at 7.3 eV. For light polarised across c, the ε₂ of the transitions between bands is already over 1 at 0.3 eV, the lowest energy that is looked at, so no onset is given. A clear window, in which it stays under 1 just above the plasmon, is looked for only where the plasmon lies under 5 eV.", "At 633 nm, by axis, ε is −7.5 + 15i across c and 2.2 + 16i along c. Depending on the polarisation, it reflects 61% across c and 47% along c, a contrast of 14 points.", "The absorption of a small sphere of it in water has no strong, clear peak between 0.5 and 5 eV, but rises to 67 μm² per μm³ by 5 eV. The sphere's plasmon needs ε₁ near −3.5 and a small ε₂.", "From 1.08 eV to 2.48 eV, ε₁ is negative for one polarisation and positive for another, and that is the widest of several such stretches. But to count as hyperbolic it has to be larger in size than ε₂ in both, and no such range is 0.05 eV wide. Within that stretch it comes nearest at 1.40 eV, where ε is −11 + 24i across c and 6.2 + 20i along c."]}, "run_times": {"this_property": ["r²SCAN single point with independent-particle optics (8 atoms, 576 k-points, 129 bands, k·p interpolation between the k-points): 1.9 min on 4 vCPUs (AMD EPYC)."]}}